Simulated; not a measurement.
{"formula": "TbRh2Ge2", "space_group": "I4/mmm", "property": "shifts of the vibrations at Γ with pressure", "method": {"name": "harmonic modes at Γ, from force constants by perturbation theory in r²SCAN, in cells with 2% less and more volume, with the shape and atoms relaxed", "program": "Our DFT code, with our own scripts for the modes and their slopes", "known_error": "In our only test on a metal, Sb, the slope was nearly twice the measured one, while in 14 insulators without moments, half of 62 measured slopes, all under 10 cm⁻¹ per GPa, were met within 0.4."}, "notes": ["A Grüneisen parameter is −d ln ν/d ln V, and a slope is that times the frequency over the bulk modulus, both at zero pressure and 0 K.", "In our tests, two codes' Grüneisen parameters differed by up to 0.15 for lines above 170 cm⁻¹, and mostly by up to 0.4 for those from 90 to 150, and none under 90 was compared. For a line near 90 cm⁻¹ that pressure softens fast, they were −5.9 and −4.4.", "In our tests on 20 non-magnetic metals in r²SCAN, 1.5 times the k-points along each axis changed the highest line's Grüneisen parameter by 3% or less in 18, and by 10 and 14% in the other two.", "The k-points can move a metal's low modes far: in our tests a denser mesh raised one by half in one metal, and made a large imaginary one real in another.", "Our tests of these vibrations against measurement had no crystal with a partly filled 4f shell in the core.", "The remaining notes are on the crystal's structure and ground state.", "Tb is calculated as trivalent, with its 4f electrons held in the core, so their moment and levels are left out. Its PAW file is pslibrary's, regenerated with an added f projector that was set by agreement with VASP."], "caution": "Some of these results are doubtful; see the notes after them.", "structure": {"cell": {"a": 4.109, "c": 10.305}, "sites": [["Tb", "2a", 0, 0, 0], ["Rh", "4d", 0, 0.5, 0.25], ["Ge", "4e", 0, 0, 0.3779]], "relaxed_in": "r²SCAN", "starting_structure": "a measured one from the Crystallography Open Database"}, "values": {"highest_mode_slope_cm-1_per_GPa": 4.8, "highest_mode_gruneisen_parameter": 2.56, "least_gruneisen_parameter_of_modes_from_50_cm-1": 1.3, "modes": [{"frequency_cm-1": 98, "symmetry": "Eu", "allowed_in": "infrared", "gruneisen_parameter": 3.0, "slope_cm-1_per_GPa": 2.0, "kinetic_energy_and_motion": "Tb 67%, Rh 26%"}, {"frequency_cm-1": 104, "symmetry": "A2u", "allowed_in": "infrared", "gruneisen_parameter": 2.8, "slope_cm-1_per_GPa": 2.0, "kinetic_energy_and_motion": "Tb 69%, Rh 20%"}, {"frequency_cm-1": 134, "symmetry": "B1g", "allowed_in": "Raman", "gruneisen_parameter": 2.1, "slope_cm-1_per_GPa": 1.9, "kinetic_energy_and_motion": "Rh 100%"}, {"frequency_cm-1": 147, "symmetry": "Eg", "allowed_in": "Raman", "gruneisen_parameter": 1.3, "slope_cm-1_per_GPa": 1.3, "kinetic_energy_and_motion": "Ge 65%, Rh 35%"}, {"frequency_cm-1": 227, "symmetry": "A2u", "allowed_in": "infrared", "gruneisen_parameter": 1.62, "slope_cm-1_per_GPa": 2.5, "kinetic_energy_and_motion": "Ge 60%, Rh 39%; stretches Rh–Ge"}, {"frequency_cm-1": 237, "symmetry": "Eu", "allowed_in": "infrared", "gruneisen_parameter": 1.58, "slope_cm-1_per_GPa": 2.6, "kinetic_energy_and_motion": "Ge 65%, Rh 33%; stretches Rh–Ge"}, {"frequency_cm-1": 264, "symmetry": "Eg", "allowed_in": "Raman", "gruneisen_parameter": 1.81, "slope_cm-1_per_GPa": 3.3, "kinetic_energy_and_motion": "Rh 65%, Ge 35%; stretches Rh–Ge"}, {"frequency_cm-1": 271, "symmetry": "A1g", "allowed_in": "Raman", "gruneisen_parameter": 2.56, "slope_cm-1_per_GPa": 4.8, "kinetic_energy_and_motion": "Ge 100%; stretches Ge–Ge and Rh–Ge"}], "bulk_modulus_GPa": 145, "percent_change_of_axes_for_1_percent_of_volume": {"a": 0.34, "c": 0.33}}, "ground_state": {"method": "r²SCAN", "program": "our DFT code", "energy_above_hull_meV_per_atom": 0, "magnetic_order_without_4f_moments": "none"}, "notes_on_the_results": {"notes": ["If it's really a metal, free electrons largely hide the infrared lines.", "A separate calculation of its harmonic spectrum, by frozen waves, found no imaginary mode at its own wavevectors.", "The remaining notes are on the crystal's structure and ground state.", "Learned potentials relaxed some other structures of this formula and put them higher, and DFT didn't calculate them, so one may still be lower."]}, "run_times": {"this_property": ["Our DFT code, r²SCAN relaxation in a fixed cell, 5 runs (5 atoms, 972 k-points): from 10 s (2 steps) to 25 s (3 steps) on 4 vCPUs (AMD EPYC), summing to 72 s.", "Our DFT code, r²SCAN DFPT Γ-point phonons with their ground state, 3 runs (5 atoms, 972 k-points): 75 s to 3.0 min each on 16 vCPUs, summing to 6.4 min.", "Together these used 1.8 vCPU-hours."]}}